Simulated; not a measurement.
{"formula": "C18H6F6N2O4", "space_group": "P2_1/c", "property": "point defect", "of": {"defect": "S on F's site", "site": ["F", "4e", 0.3348, 0.0179, 0.7242]}, "method": {"name": "r²SCAN+rVV10 supercell at one k-point, searched from several starting structures in PBEsol, corrected for its size, and set against HSE06's band edges", "program": "VASP 6.6.1, with our DFT code for the band edges and the permittivity, and pydefect 0.10.1 for the correction", "known_error": "Twenty-four acceptors' levels were 0.26 eV from measured ones on average, and mostly too deep; formation energies were 0.5 eV off for Schottky and Frenkel pairs, nearly all in halides, and a like calculation of neutral oxygen vacancies was 0.8 eV off."}, "notes": ["The remaining notes are on the crystal's structure and ground state.", "In a crystal of molecules, the gap in r²SCAN+rVV10 was typically 35 to 45% narrower than by G₀W₀ in our tests."], "caution": "Some of these results are doubtful; see the notes after them.", "values": {"host_band_gap_eV": 3.39, "stable_charges": [0, -1], "further_charges_may_be_stable": true, "transition_levels": [{"charges": "0/-1", "above_valence_band_eV": 1.83, "below_conduction_band_eV": 1.57}], "formation_energy_with_fermi_level_at_valence_band_top_eV": {"0": 1.81, "-1": 3.64}, "formation_energy_with_fermi_level_in_mid_gap_eV": 1.81, "growth_for_these_energies": {"chemical_potentials_from_elements_at_0_K_eV": {"S": 0.0, "F": -2.54}, "in_equilibrium_with": ["the phases into which the crystal would decompose, in its place", "elemental C", "elemental S", "solid CF₄ from the Materials Project"]}, "unpaired_electrons": {"0": 1, "-1": 0}, "capture_of_a_carrier": {"charge_before": -1, "captures": "hole", "zero_phonon_line_eV": 1.83, "relaxation_energy_eV": 0.23, "mean_phonon_energy_meV": 111, "huang_rhys_factor": null, "classical_barrier_to_nonradiative_capture_eV": null, "emission_peak_if_radiative_eV": 1.6, "emission_width_at_300_K_eV": 0.38}}, "structure": {"cell": {"a": 10.365, "b": 4.792, "c": 17.428, "beta": 121.24}, "sites": [["C", "4e", 0.0127, 0.2657, 0.424], ["C", "4e", 0.0526, 0.0513, 0.4866], ["C", "4e", 0.069, 0.5803, 0.3338], ["C", "4e", 0.1128, 0.1434, 0.8987], ["C", "4e", 0.1974, 0.5666, 0.0228], ["C", "4e", 0.256, 0.2344, 0.4349], ["C", "4e", 0.2976, 0.0211, 0.498], ["C", "4e", 0.3082, -0.0113, 0.8496], ["C", "4e", 0.3981, 0.5942, 0.3067], ["H", "4e", 0.0963, 0.6328, 0.6074], ["H", "4e", 0.2331, 0.7328, 0.0715], ["H", "4e", 0.4079, 0.5756, 0.0268], ["O", "4e", 0.0476, 0.2072, 0.2032], ["O", "4e", 0.1799, 0.6586, 0.3147], ["N", "4e", 0.3535, 0.1842, 0.9071], ["F", "4e", 0.3348, 0.0179, 0.7242], ["F", "4e", 0.4004, 0.629, 0.7978], ["F", "4e", 0.4601, 0.4977, 0.6452]], "relaxed_in": "r²SCAN+rVV10", "starting_structure": "a measured one from the Crystallography Open Database"}, "ground_state": {"method": "r²SCAN+rVV10", "program": "our DFT code", "energy_above_hull_meV_per_atom": 259, "magnetic_order": "none"}, "notes_on_the_results": {"notes": ["Charges from +1 to −1 were calculated, in a supercell of 144 atoms whose images lie 9.6 Å apart. There, at one mean-value k-point, away from Γ, VASP relaxed eleven defect structures with PBEsol, and then, with r²SCAN+rVV10, the best at each charge that the defect held. A relaxation stops, often at its first step in the second functional, once it is predicted to gain under 4 meV more in the first or 8 meV in the second, and that gain is counted. One that runs out of steps may have up to 50 meV left. The size correction (after Kumagai and Oba) uses a static permittivity of 3.0 to 4.2 by axis. Of three sites it is on the one that is lowest at a charge of −1, by 0.17 and 0.19 eV in PBEsol. Its other charges were started only there, and on another site its levels may differ.", "Aligned by the mean electrostatic potential, HSE06's valence-band top lies 0.28 eV below r²SCAN+rVV10's, and its conduction-band bottom 0.36 eV above r²SCAN+rVV10's, whose gap is 2.75 eV with the supercell's settings. Unless it is said below, a deep level stays put while those edges move, so its depth changes by that edge's shift.", "At a charge of −1, it has 1 C at 1.71 Å, where F had 1 C at 1.34 Å, and lies 0.3 Å off the site. At a charge of 0, with one unpaired electron and 68% of the atoms' spin on one S, it has 1 C at 1.77 Å, where F had 1 C at 1.34 Å, and lies 0.3 Å off the site.", "At a charge of +1 it or the atoms near it can rearrange, but the best such structure that was found seems to miss being stable by 0.66 eV (which isn't settled) where it comes nearest: it has 2 C at 1.73 to 1.92 Å, where F had 1 C at 1.34 Å, and lies 0.5 Å off the site.", "By these energies the crystal can't form from F₂, H₂, N₂ and O₂ at 1000 K and 1 bar (−1.09 eV for F, −0.71 eV for H, −1.03 eV for N and −1.10 eV for O), so, of the growths that its competing phases allow, the one that needs the least of those gases is taken, whether or not it is the best. These energies put the crystal 258 meV per atom above its competing phases of other formulas, so it is taken as level with them, which narrows the chemical potentials' range or fixes them.", "At a charge of −1 the defect can capture a hole from the valence-band top, which frees 1.83 eV. The atoms then move, by 1.5 amu^½ Å in mass-weighted distance, and give 0.23 eV to phonons, so the emission peaks at 1.60 eV. Of that relaxation, 0.05 eV is the correction for the cell's size, mostly for the ions' polarisation beyond it. The motion and its forces are only those within the cell. By the forces that set off that motion, the phonons' mean energy is 111 meV. That makes the band 0.37 eV wide at half its height in the cold, and 0.38 eV at 300 K. The classical barrier to capture and the Huang–Rhys factor are too sensitive to the small forces that were left on the initial structure to be given. Any error in HSE06's gap passes into these energies. Stiff modes rule the phonons' mean energy, and far softer ones the atoms' motion, so a Huang–Rhys factor made from that energy couldn't be trusted. In our tests in GaN, this method's emission peaks were 0.15 to 0.9 eV too low.", "This method gives each carrier all of its band edge's move from r²SCAN to HSE06, or none of it, though a carrier may really take a part. Carriers in a wide orbital are given all of it, which raises the calculated state by 0.6 eV at a charge of +1, and may be too much. So the energy at a charge of +1 turns on that, and isn't settled.", "These numbers aren't settled, and are only for information. With the Fermi level at the valence-band top, the formation energy came out at 2.47 eV at a charge of +1.", "No growth is in equilibrium with so unstable a crystal. Its own atoms' chemical potentials are on average 0.26 eV higher than those that are used, and one element's may be many times that, which would shift the formation energies, but not the levels. The supercell's shape and volume were held, and the strain around this S reaches its images, so the formation energies may be too high or too low.", "Only the nearest neighbours are listed, so longer bonds may be left out. HSE06 often makes so wide a gap too narrow, by a few tenths of an eV or, in the widest, by over 2 eV, so levels may lie further from one edge or both than is given, and one just inside the true gap may be missed. The edges' error also passes into the formation energies of charged states, and of those with a shallow or localised carrier.", "The remaining notes are on the crystal's structure and ground state.", "Its volume ends 8% smaller than in the measured structure from which it began. The calculation leaves out thermal and zero-point expansion."]}, "run_times": {"this_property": ["Our DFT code, r²SCAN single point, 2 runs (72 atoms): 10 s (16 k-points) and 55 s (48 k-points) on 16 vCPUs.", "Our DFT code, r²SCAN single point with band energies, 4 runs (72 atoms): from 10 s (30 k-points, bands at 4 k-points) to 24 s (16 k-points, bands at 42 k-points) on 16 vCPUs (AMD EPYC), summing to 59 s.", "Our DFT code, HSE06 single point with band energies (72 atoms, 18 k-points, bands at 3 k-points): 6.7 min on 32 vCPUs (Intel Xeon).", "Our DFT code, r²SCAN DFPT Γ-point phonons, permittivity and Born charges with their ground state (72 atoms, 24 k-points, further k-points of its own for the field's response): 10 min on 16 vCPUs (Intel Xeon).", "pydefect, finite-size charge corrections, 11 runs: 2 to 3 s each on 4 vCPUs (Intel Xeon), summing to 24 s.", "Its runs, timed or not, include those on the perfect crystal, and any on an element, but not those behind its hull of competing phases."]}}